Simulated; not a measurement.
{"material": "amorphous Zr₅₆Ti₃₃Si₁₁", "nominal_atomic_percent": {"Si": 11.0, "Ti": 33.0, "Zr": 56.0}, "how_its_cells_were_made": "The learned potential PET-MAD-S 1.6 cooled 6 melts of about 100 atoms (starting temperature 2200 to 2500 K) at 24 to 28 K/ps, with its pressure corrected to DFT's, to 45% of their starting temperature, and then to 300 K in a few ps. VASP, in r²SCAN at one k-point, without spin, then relaxed each glass's atoms and volume at 0 K. So fast a quench leaves more disorder than a real glass has, and the composition may really crystallise or unmix.", "cell": "Number 5 of 6. One cell's values scatter about the glass's.", "atoms_in_the_cell": {"Si": 11, "Ti": 33, "Zr": 56}, "structure": {"method": "A learned potential's quench, relaxed in r²SCAN by VASP.", "cubic_cell_side_angstrom": 12.635, "positions_angstrom": {"Si": [[8.78, 3.51, 3.48], [8.63, 9.38, 9.25], [0.57, 8.34, 4.87], [8.9, 8.36, 4.06], [6.64, 4.42, 9.64], [1.07, 11.46, 8.94], [4.4, 9.03, 2.26], [8.13, 1.61, 6.87], [3.41, 11.68, 5.75], [1.8, 2.7, 12.32], [0.26, 3.4, 5.49]], "Ti": [[5.5, 10.33, 6.64], [12.09, 5.98, 6.02], [9.98, 1.45, 8.73], [3.97, 6.56, 3.13], [7.54, 10.62, 4.85], [9.65, 8.52, 1.04], [2.38, 5.19, 11.2], [12.24, 3.98, 11.05], [1.86, 7.41, 6.81], [10.65, 8.68, 10.86], [1.96, 4.62, 7.05], [12.15, 9.01, 0.79], [9.3, 3.66, 10.62], [10.56, 5.95, 10.18], [3.06, 9.84, 7.71], [4.16, 5.28, 8.71], [6.87, 2.15, 2.12], [0.48, 5.97, 9.0], [7.06, 3.46, 5.41], [4.71, 7.69, 6.95], [11.86, 2.8, 0.66], [0.25, 8.88, 8.64], [1.0, 5.05, 1.17], [9.18, 3.58, 0.89], [8.26, 11.61, 10.68], [3.15, 10.16, 10.48], [6.51, 1.17, 12.08], [7.86, 6.84, 9.36], [0.34, 10.35, 11.1], [6.63, 5.71, 7.14], [5.92, 6.91, 1.22], [8.68, 4.17, 7.91], [6.25, 4.82, 2.99]], "Zr": [[10.31, 12.21, 6.04], [10.89, 11.08, 8.91], [8.09, 0.68, 4.24], [5.77, 9.15, 9.32], [4.45, 5.18, 5.57], [11.61, 3.92, 8.18], [0.78, 11.03, 6.2], [5.06, 3.01, 7.62], [11.42, 4.3, 3.2], [3.22, 0.34, 8.22], [2.74, 7.58, 9.45], [0.37, 0.16, 0.97], [1.58, 5.56, 4.27], [10.33, 1.24, 2.36], [8.61, 6.14, 2.33], [4.59, 2.67, 3.76], [2.55, 1.73, 5.73], [12.42, 0.91, 10.57], [9.18, 5.81, 5.33], [10.26, 7.26, 8.01], [1.55, 2.71, 2.72], [11.06, 5.96, 0.47], [3.84, 4.5, 1.15], [3.5, 7.88, 12.56], [5.45, 12.1, 9.94], [10.51, 11.1, 12.63], [6.2, 7.68, 4.32], [0.09, 10.45, 3.18], [2.41, 12.38, 3.28], [10.81, 9.12, 5.99], [7.82, 8.54, 6.75], [4.16, 1.24, 1.11], [7.77, 12.09, 1.17], [1.93, 2.98, 9.36], [7.28, 1.74, 9.44], [3.22, 9.17, 4.72], [1.63, 7.84, 2.3], [6.53, 3.96, 12.48], [7.83, 11.6, 7.74], [9.97, 10.82, 3.2], [12.45, 0.81, 4.39], [0.11, 1.21, 7.48], [11.32, 7.33, 3.27], [7.18, 9.51, 2.13], [4.43, 2.77, 10.76], [2.23, 10.43, 0.83], [0.65, 7.41, 11.54], [10.24, 2.76, 5.72], [7.44, 8.95, 11.77], [2.69, 0.07, 11.3], [5.14, 10.77, 0.1], [9.55, 1.21, 11.86], [8.26, 6.15, 11.97], [5.27, 11.63, 3.32], [5.33, 6.47, 10.95], [5.64, 0.61, 6.03]]}}, "density": {"method": "The volume that VASP's r²SCAN gave after the learned potential's quench.", "known_error": "Against 31 measured amorphous metals it was 3% high on average, and its root-mean-square error in a change was 9%.", "g_per_cm3": 5.76}, "resistivity": {"method": "Calculated by the Kubo–Greenwood formula, in r²SCAN without spin, by our plane-wave PAW DFT code, at 500 eV on a shifted 3×3×3 mesh. The formula's delta function is broadened to a half-width of 0.1 eV at 1/e of its height. The conductivity is averaged over the axes. The structure is VASP's relaxed one, with no thermal motion, so the temperature enters only by the Fermi function. Spin–orbit coupling, localisation beyond the cell, and a real sample's impurities, voids and surfaces are left out.", "known_error": "It narrowly missed our bar on 93 measured amorphous metals with under 40% of Mn, Fe and Co. It was about 10% low on average, and the root-mean-square error of the logarithm was 26% (32% among films), against 53% for one constant. By a split made afterwards, the 71 that are based on transition metals give 21% against 28%, with 83% of clearly different pairs in the right order, where our bar is 85%. All ten that measure over 300 µΩ cm came out at 0.4 to 0.7 of that. Only one of the 93 held nitrogen, and none was a boride or phosphide of an early transition metal.", "cautions": ["Some of these results are doubtful; see the notes after them."], "at_300_k_microohm_cm": 176.0, "at_other_broadenings_microohm_cm": {"0.05 eV": 186.0, "0.2 eV": 170.0, "0.4 eV": 161.0}, "notes_on_the_results": {"cautions": ["In this cell, the program found no broadening at which the conductivity is level at 300 K.", "Among the checked alloys that were calculated at 100 to 200 µΩ cm, one constant did as well as this method (22%), so a small difference from another such alloy may not be real."]}}, "density_of_states": {"method": "Our sums over the same levels, in r²SCAN without spin, by our plane-wave PAW DFT code, each broadened by exp(−x²/s²) with s = 0.15 eV, and counting both spins.", "known_error": "It wasn't checked against measurements. A measured Sommerfeld coefficient is larger than the bare one, by the electrons' coupling to vibrations and spins.", "at_the_fermi_level_per_ev_and_atom": 1.1}, "run_times": ["r²SCAN ground state and Kubo–Greenwood sums in our DFT code (100 atoms): 333 s on 16 vCPUs (AMD EPYC)."]}